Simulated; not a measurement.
{"formula": "NdFeO3", "space_group": "Pnma", "property": "relaxed structure and ground state", "method": {"name": "RPBE", "program": "our DFT code", "in_general": "The crystal is relaxed with density functional theory in our DFT code, a plane-wave PAW code, using RPBE, a GGA functional, with spin. DFT starts from a learned potential's guess (PET-MAD or PET-OMat) where that lies near the starting structure, and from the starting structure too where the guess goes far. A few collinear magnetic orders are tried wherever a moment survives, and the relaxation keeps the starting symmetry unless such an order lowers it. All this is at 0 K, for perfectly ordered crystals, without zero-point energy, spin–orbit coupling, a Hubbard U or long-range dispersion forces.", "caveats": ["Holding 4f in the core can leave false steps in formation energy against La and Lu, which keep it in the valence. We haven't measured them in RPBE. A frozen 4f shell overstates the lanthanides' contraction. In our r²SCAN tests against measured cells, insulators' volumes were typically 2% too large with Pr or Nd and 1 to 2% too small with Dy to Tm, against 0.5% too large with Y, La or Lu.", "Our PAW files hold the 4f electrons of Nd in the core, as those of a trivalent ion, so its 4f moments and levels are left out unless a method treats that shell by name."]}, "notes": ["Nd is calculated as trivalent, with its 4f electrons held in the core, so their moment and levels are left out. Its PAW file is pslibrary's, regenerated by Quantum ESPRESSO 7.5's atomic code with an added f projector that was set by agreement with VASP.", "Holding 4f in the core can leave false steps in formation energy against La and Lu, which keep it in the valence. We haven't measured them in RPBE. A frozen 4f shell overstates the lanthanides' contraction. In our r²SCAN tests against measured cells, insulators' volumes were typically 2% too large with Pr or Nd and 1 to 2% too small with Dy to Tm, against 0.5% too large with Y, La or Lu."], "structure": {"cell": {"a": 5.755, "b": 7.877, "c": 5.508}, "sites": [["Nd", "4c", 0.0604, 0.25, 0.4849], ["Fe", "4a", 0, 0, 0], ["O", "4c", 0.4721, 0.25, 0.5931], ["O", "8d", 0.2018, 0.5492, 0.7042]], "relaxed_in": "RPBE", "starting_structure": "a measured one from the Crystallography Open Database", "before_relaxation": {"space_group": "Pnma", "cell": {"a": 5.589, "b": 7.762, "c": 5.449}, "sites": [["Nd", "4c", 0.0491, 0.25, 0.4891], ["Fe", "4a", 0, 0, 0], ["O", "4c", 0.476, 0.25, 0.5866], ["O", "8d", 0.2051, 0.5459, 0.7045]]}}, "values": {"volume_Å3_per_atom": 12.49, "density_g_per_cm3": 6.6, "formation_energy_eV_per_atom": -2.193, "band_gap_eV": 0.8, "least_direct_gap_eV": 0.8, "magnetic_order_without_4f_moments": "antiferromagnetic", "net_spin_moment_without_4f_moments_μB_per_formula_unit": 0.0, "largest_atomic_spin_moment_without_4f_moments_μB": 3.62}, "measured": ["Measured at 293 K: a = 5.589 Å, b = 7.762 Å and c = 5.449 Å (Streltsov and Ishizawa, Acta Crystallographica B, 1999; COD 2003124). The relaxed volume is 5.6% larger. In the measured cell, the relaxed fractional coordinates put every atom within 0.07 Å of its measured place."], "notes_on_the_results": {"notes": ["Relaxed NdFeO₃: space group Pnma, 20 atoms in the primitive cell, 12.49 Å³ per atom, 6.60 g/cm³", "Neighbours: Nd has 8 O at 2.38 to 2.77 Å [1 more O at 3.22 Å]. Fe has 6 O (4 at 2.04 and 2 at 2.09 Å) [FeO₆ octahedron]. O1 has 2 Fe at 2.04 Å (149° apart) and 2 Nd at 2.38 and 2.44 Å. O2 has 2 Fe at 2.04 and 2.09 Å (150° apart) and 3 Nd (1 at 2.42, 1 at 2.60 and 1 at 2.77 Å). The shortest Nd–Fe distance is 3.21 Å, Nd–Nd 3.87 Å and Fe–Fe 3.94 Å.", "Formation energy: −2.193 eV per atom, from double hcp Nd (space group P6_3/mmc), ferromagnetic bcc Fe (space group Im-3m) and O₂ molecules.", "Magnetism: antiferromagnetic, with no net moment. Spins are opposed in all of the Fe–Fe pairs at 3.94 Å and in all at 3.98 Å. The spins form alternating (110) layers, 2.3 Å apart. The pairs that O bridges at over 140° are Fe–O–Fe at 3.94 Å (149°) and 3.98 Å (150°), all opposed. The moments within atomic spheres, whose radii are about 0.4 of each atom's shortest bond and so grow with it, are Fe ±3.62 μB. Nd's 4f moment is left out, since its 4f electrons are held in the core.", "This is the lowest state found from 25 collinear starts. On one structure close to the final one, rougher runs with fewer k-points give the states these energies in meV per Fe, by the share of Fe–Fe pairs that are opposed: this order (all at 3.94 Å and all at 3.98 Å), −264; none at 3.94 Å and all at 3.98 Å, −170; half at 3.94 Å and half at 3.98 Å, −118; none at 3.94 Å and half at 3.98 Å, −82; parallel, 0. With each relaxed and with the full k-points, this state lies 226 meV per Fe below parallel spins. The list leaves out further states, from −76 up. In the list, the state at 0 is a metal.", "Band gap (RPBE): 0.80 eV, direct, at the zone-boundary point k = (0, 0.5, 0.5). Here k is in the reciprocal axes of the conventional cell."]}, "run_times": {"this_calculation": ["The learned potential PET-OMat, first guess at the structure, which DFT may not use (20 atoms): 13 s on 4 vCPUs (AMD EPYC).", "Our DFT code, RPBE single point, 18 runs (20 atoms): from 7 s (72 k-points, light settings) to 31 s (72 k-points, spin-polarised, light settings) on 4 vCPUs (AMD EPYC), summing to 7.2 min.", "Our DFT code, RPBE single point, 18 runs (spin-polarised): from 9 s (40 atoms, 36 k-points, light settings) to 48 s (20 atoms, 350 k-points) on 16 vCPUs, summing to 7.7 min.", "Our DFT code, RPBE relaxation, 3 runs (20 atoms, spin-polarised): from 1.9 min (150 k-points, 11 steps) to 2.3 min (72 k-points, 8 steps) on 16 vCPUs, summing to 6.2 min.", "Our DFT code, RPBE single point with band energies, 2 runs (20 atoms, 150 k-points, spin-polarised): 18 s (bands at 47 k-points) and 24 s (bands at 171 k-points) on 16 vCPUs (AMD EPYC).", "Together these used 4.4 vCPU-hours."]}}